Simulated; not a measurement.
{"formula": "C6H16N2O10Te2V2", "space_group": "P-1", "property": "Seebeck coefficient against doping and temperature", "of": {"carriers": "holes"}, "method": {"name": "Boltzmann equation at a constant relaxation time, on r²SCAN's bands with spin–orbit coupling and without rVV10", "program": "The DFT code and BoltzTraP2 26.3.1", "known_error": "In our only tests with gaps over 1 eV in r²SCAN, on three oxides and TiCoSb, whose gaps reach 2.2 eV, it fell short of all 14 measured coefficients, typically by a third. Our checks add no k-points between the lines that a note describes, so a value can occasionally be off by several times what they show, above all where many bands cross near an edge, as in a supercell."}, "notes": ["Each mass is that of one parabolic band with as many holes and the same conductivity or Seebeck coefficient.", "The values without an axis are for grains of all orientations side by side. In so low a symmetry the axes are the conductivity's principal ones, which are found anew at each doping and temperature.", "While one sign of carrier conducts, the coefficient depends on how the relaxation time changes with energy, and not on its length. The second set of values has scattering in proportion to the density of states, which in doped crystals missed measurements by more, nearly always falling short, and sometimes had the wrong sign.", "The highest power factor is sought among the dopings of 10¹⁷ to 10²¹ per cm³ that give the coefficient the carriers' own sign, and leave the Fermi level within 0.5 eV of the gap.", "Doping only moves the Fermi level in the static crystal's bands, which is crude at 10²¹ per cm³. Phonon drag and polarons are left out, and whether the crystal can be so doped or so heated isn't calculated.", "The remaining notes are on the crystal's structure and ground state.", "The gap in r²SCAN+rVV10 is typically 20 to 30% too narrow, by our tests."], "values": {"net_doping_per_cm3": [1e+18, 1e+19, 1e+20, 1e+21], "seebeck_coefficient_microvolt_per_K": {"300 K": [635, 437, 242, 66], "600 K": [697, 499, 301, 104], "900 K": [728, 530, 331, 133]}, "seebeck_coefficient_with_scattering_by_density_of_states_microvolt_per_K": {"300 K": [602, 404, 212, 44], "600 K": [670, 472, 274, 81], "900 K": [703, 505, 307, 108]}, "seebeck_coefficient_by_axis_microvolt_per_K": {"best conducting": {"300 K": [632, 434, 238, 59], "600 K": [688, 490, 291, 94], "900 K": [716, 517, 319, 120]}, "second": {"300 K": [646, 448, 252, 75], "600 K": [711, 513, 314, 116], "900 K": [743, 545, 346, 145]}, "third": {"300 K": [613, 414, 220, 87], "600 K": [702, 504, 308, 129], "900 K": [750, 551, 354, 164]}}, "conductivity_over_relaxation_time_1e18_per_ohm_m_s": {"300 K": [0.011, 0.11, 1.0, 8.7], "600 K": [0.0087, 0.087, 0.86, 7.2], "900 K": [0.0069, 0.069, 0.68, 5.7]}, "conductivity_over_relaxation_time_by_axis_1e18_per_ohm_m_s": {"best conducting": {"300 K": [0.02, 0.2, 1.9, 15], "600 K": [0.015, 0.15, 1.5, 12], "900 K": [0.012, 0.12, 1.1, 9.2]}, "second": {"300 K": [0.01, 0.1, 1.0, 9.7], "600 K": [0.0095, 0.095, 0.94, 8.4], "900 K": [0.008, 0.08, 0.79, 6.9]}, "third": {"300 K": [0.0017, 0.017, 0.16, 1.1], "600 K": [0.0013, 0.013, 0.13, 1.1], "900 K": [0.0011, 0.011, 0.11, 0.97]}}, "fermi_level_below_the_valence_band_top_eV": {"300 K": [-0.13, -0.07, -0.01, 0.1], "600 K": [-0.31, -0.19, -0.07, 0.09], "900 K": [-0.52, -0.34, -0.16, 0.05]}, "conductivity_mass_in_electron_masses": {"300 K": [2.7, 2.7, 2.7, 3.3], "600 K": [3.2, 3.2, 3.3, 3.9], "900 K": [4.1, 4.1, 4.1, 4.9]}, "seebeck_mass_in_electron_masses": {"300 K": [3.0, 3.0, 2.9, 2.3], "600 K": [2.4, 2.4, 2.4, 1.9], "900 K": [2.1, 2.1, 2.0, 1.7]}, "highest_power_factor_over_relaxation_time_1e10_W_per_m_K2_s": {"300 K": 7.0, "600 K": 11, "900 K": 12}, "doping_at_that_power_factor_per_cm3": {"300 K": 3e+20, "600 K": 4e+20, "900 K": 5e+20}, "seebeck_coefficient_at_that_power_factor_microvolt_per_K": {"300 K": 167, "600 K": 186, "900 K": 192}, "gap_of_these_bands_eV": 3.28}, "structure": {"cell": {"a": 6.69, "b": 6.973, "c": 8.59, "alpha": 70.92, "beta": 80.55, "gamma": 86.06}, "sites": [["N", "2i", 0.2131, 0.037, 0.4727], ["H", "2i", 0.0387, 0.2821, 0.3457], ["H", "2i", 0.1087, 0.9535, 0.2893], ["H", "2i", 0.1233, 0.3076, 0.5238], ["H", "2i", 0.2481, 0.6037, 0.3697], ["H", "2i", 0.2626, 0.9691, 0.5875], ["H", "2i", 0.3252, 0.6332, 0.5489], ["H", "2i", 0.3443, 0.0983, 0.3878], ["H", "2i", 0.4393, 0.7787, 0.3453], ["V", "2i", 0.1576, 0.2812, 0.935], ["C", "2i", 0.0616, 0.2033, 0.4742], ["C", "2i", 0.1368, 0.8769, 0.417], ["C", "2i", 0.2982, 0.7122, 0.4215], ["O", "2i", 0.0567, 0.7932, 0.9031], ["O", "2i", 0.067, 0.3748, 0.7625], ["O", "2i", 0.3083, 0.0722, 0.9384], ["O", "2i", 0.3054, 0.454, 0.9726], ["O", "2i", 0.4434, 0.8303, 0.7306], ["Te", "2i", 0.3345, 0.7586, 0.9498]], "relaxed_in": "r²SCAN+rVV10", "starting_structure": "a measured one from the Crystallography Open Database"}, "ground_state": {"method": "r²SCAN+rVV10", "program": "dft", "energy_above_hull_meV_per_atom": 161, "magnetic_order": "none"}, "notes_on_the_results": {"notes": ["The bands have a gap of 3.28 eV, against a gap of 3.29 eV without spin–orbit coupling.", "Within 0.3 eV of their top, the valence bands have maxima at the zone-boundary point k = (0.5, 0, 0) (one valley). Here k is in the reciprocal axes of the conventional cell. Valleys with a barrier of under 15 meV between them count as one. Where two bands cross, the interpolation can make the crossing look like a valley.", "The sums count the calculated bands' states within 1.2 eV of the band edges, with BoltzTraP2's limit on the Fermi function's argument (fd._FD_XMAX) set to 60. For the second set, our script finds the mean squared velocity at each energy in bins of 0.005 meV, on up to eight randomly shifted k-meshes.", "BoltzTraP2 interpolated the bands from 603 k-points that symmetry leaves distinct, and misses further points near the edges by about 1 meV. The crystal's lattice planes lie up to 8.0 Å apart, so each k-point near a band edge was put on a line of 16 across the zone, at right angles to those planes. As a check, the sums were repeated with lines of half as many, and with a Fourier series that is smoother from one line to the next, each time with other random shifts. That changes the given tables of Seebeck coefficients and conductivities by 1% or less, with a coefficient's size taken as at least 86 μV/K and at most 500."]}, "run_times": {"this_property": ["r²SCAN single point, 2 runs (38 atoms): 9 s (32 k-points) and 19 s (120 k-points) on 16 vCPUs (AMD EPYC).", "r²SCAN single point with band energies, 2 runs (38 atoms, 32 k-points): 14 s (bands at 45 k-points) and 19 s (bands at 106 k-points) on 16 vCPUs (AMD EPYC).", "r²SCAN+SOC single point with band energies, 3 runs (38 atoms, 32 k-points): from 57 s (bands at 61 k-points) to 2.8 min (bands at 114 k-points) on 16 vCPUs (Intel Xeon), summing to 5.6 min.", "r²SCAN+SOC single point with band energies, 2 runs (38 atoms, 32 k-points, bands at 174 k-points): 81 s to 7.0 min each on 16 vCPUs (Intel Xeon).", "BoltzTraP2, band interpolation and Boltzmann transport, 3 runs (38 atoms, 14 bands): from 13 s (303 irreducible k-points) to 20 s (603 irreducible k-points) on 4 vCPUs (AMD EPYC), summing to 51 s.", "BoltzTraP2, band interpolation and search for valleys (38 atoms, 14 bands, 261 irreducible k-points): 2 s on 4 vCPUs (Intel Xeon).", "Together these used 4.0 vCPU-hours."]}}